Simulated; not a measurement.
{"step": "SiI3N(CH3)2* → SiI2N(CH3)2* + I*", "face": "tetragonal WSi₂(112)", "about": "Part of a network of reactions for the thermal atomic layer deposition of WSi2 on itself. The slab was cut from the crystal at rev-vdW-DF2's lattice (a = 3.226, c = 7.858 Å), and is 8.4 Å thick, with its lowest 57% of atoms held and Si outermost. In rev-vdW-DF2 it had the lowest surface energy of 19 endings of 9 low-index faces that aren't polar, each in its smallest cell, at chemical potentials midway between those of the film's equilibria with its two neighbouring solids. In rev-vdW-DF2's tests of this slab with Cl, CO and an adatom, a finer k-mesh than the energies' moved an energy of adsorption by up to 0.005 eV (0.3%), a wider cell (where the site was the same) by 0.04 eV (2.4%), and more held layers by 0.09 eV (5.5%), where the percentages are of those energies' mean size. Its outer atoms shift off their symmetric places, in patterns that lie within 0.02 eV a cell of one another. The film is taken to be this form of the crystal, though it may grow in another, or be amorphous.", "method": "Plane-wave PAW DFT in our DFT code. rev-vdW-DF2 made the structures and vibrations, from starts that learned potentials proposed, and r²SCAN+rVV10, optB88-vdW and RPBE are single points on those structures. optB88-vdW is close kin to rev-vdW-DF2, so their agreement shows little, and RPBE has no dispersion, so it binds large fragments too weakly. A star marks what is adsorbed. Each fragment is alone in its cell on a clean face, where a film that grows is crowded and rough. Energies are electronic, with no zero-point energy unless they say so. The slab is W24Si60, with its lowest 48 atoms held, in a cell of 1.24 nm² by 27.5 Å, with a dipole correction. Its k-mesh is 2×2 shifted for structures and 3×3 for energies, which are extrapolated from a Gaussian smearing of 0.2 eV. Each energy had a search for lower electronic states. rev-vdW-DF2's also tested for a magnet, and the other methods have spin only where it found one. Wavenumbers are with the slab held still, so by the reduced mass the stretch of a bond to one of its atoms is too low, by up to about half where that atom is much the lighter. Reactants and products are each at their lowest found, and apart, from runs that aren't among those timed here. For a metal complex that any cycle doses, a whole silane, H2, O2, O3 and N2O, that is only among the forms in which it lands from the gas. Free molecules and solids were relaxed in rev-vdW-DF2 too, in cells and meshes of their own, and each method has one cutoff for them and the slab. Atoms count as bonded within 1.22 times the sum of their covalent radii plus 0.1 Å, and hollows of different stacking aren't told apart.", "search": "The learned potential PET-MAD began 18 scans and 40 guesses with the bonds half made, and refined the lowest, which it also tried at 24 other places. Another learned potential climbed from 32 copies of the lowest tops. DFT tried 3 of the lowest paths, and a lower one may exist. Moves between sites and conformers are taken to be faster than the step. One calculator jumped between all these structures, which is the likely cause of any warning on its trajectory's energy.", "known_errors": ["Against 15 barriers of small molecules on Ru, Rh, Ir and NiAl, derived from measurements (three are those of functionals that match molecular beams, one of them RPBE), the mean absolute error was 0.41 eV (46% of the mean size) in rev-vdW-DF2, 0.50 (55%) in r²SCAN+rVV10, 0.35 (39%) in optB88-vdW and 0.16 (18%) in RPBE. On average rev-vdW-DF2 put the 7 from the gas 0.56 eV (77%) too low, the 5 splittings on the surface 0.29 eV (31%) too low and the 3 recombinations 0.28 eV (22%) too high. In rev-vdW-DF2, 29 differences between them of over 0.2 eV (0.87 on average) were 58% off, and 86% had the right sign. So rev-vdW-DF2 missed our pass mark (0.2 eV and 25%, with differences under 50% off and 85% right in sign). RPBE met it. Trends between faces are barely tested. No measured case had a halogen, a precursor or a large ligand, or was on Mo or a silicide.", "A random 162 steps were searched again on PET-MAD alone, about three times as hard and from another seed. In rev-vdW-DF2 its top was over 0.1 eV lower (about 14% of a typical barrier) in 24, and that much higher in 11. Only 10 of the lower ones were converged saddles that lead to the products, and those were at most 0.5 eV lower.", "As a test of the program alone, VASP made r²SCAN+rVV10 single points on the same structures for 1099 steps of smaller fragments without spin. Its barriers differed from our DFT code's by a mean 0.004 eV (0.6% of their mean size), and by at most 0.03."], "outcome": "The top is a saddle that was converged on DFT's forces, with a negative curvature along its mode. DFT relaxations from its two sides gave the structures before and after it. Those could stop at 0.05 eV/Å, so either may be a shelf and no true minimum.", "top_above_the_reactants_eV": {"rev-vdW-DF2": 0.17, "r²SCAN+rVV10": 0.36, "optB88-vdW": 0.15, "RPBE": 0.26, "range": "0.21 eV, 89% of their mean size (0.21 eV without RPBE)"}, "top_above_the_free_molecule_eV": {"rev-vdW-DF2": -1.04, "r²SCAN+rVV10": -0.89, "optB88-vdW": -1.15, "RPBE": 0.71, "range": "1.86 eV, 196% of their mean size (0.26 eV without RPBE)", "signs": "differ, but only by RPBE's"}, "reaction_energy_eV": {"rev-vdW-DF2": -1.75, "r²SCAN+rVV10": -1.93, "optB88-vdW": -1.65, "RPBE": -1.67, "range": "0.28 eV, 16% of their mean size (0.28 eV without RPBE)", "signs": "agree"}, "rates": {"about": "By transition-state theory, at kT/h over the highest in free energy of the top and the two sides, with no tunnelling, diffusion or count of equivalent paths. Where two fragments meet, a constant is per site, and is to be multiplied by both coverages. The adsorbate's atoms vibrate harmonically on a rigid slab, with imaginary modes and those under 50 cm⁻¹ raised to that, which understates the entropy of what is loosely bound.", "°C": [200, 300, 400], "forward": {"rev-vdW-DF2_zero_point_change_to_the_top_eV": -0.03, "rev-vdW-DF2_prefactor_over_the_top_at_300_°C_per_s": "4.8e+12", "log10_rate_constant_per_s": {"rev-vdW-DF2": [11.1, 11.4, 11.6], "r²SCAN+rVV10": [9.1, 9.7, 10.2], "optB88-vdW": [11.3, 11.6, 11.8], "RPBE": [10.1, 10.6, 10.9], "range": [2.2, 1.9, 1.6], "range_without_RPBE": [2.2, 1.9, 1.6]}}, "backward": {"rev-vdW-DF2_zero_point_change_to_the_top_eV": -0.03, "rev-vdW-DF2_prefactor_over_the_top_at_300_°C_per_s": "8.5e+12", "log10_rate_constant_per_s": {"rev-vdW-DF2": [-7.3, -3.7, -1.2], "r²SCAN+rVV10": [-11.2, -6.9, -3.9], "optB88-vdW": [-6.0, -2.6, -0.3], "RPBE": [-7.4, -3.8, -1.3], "range": [5.2, 4.3, 3.6], "range_without_RPBE": [5.2, 4.3, 3.6]}}, "from_the_gas": {"about": "Of an ideal gas that is trapped at every collision, and then either leaves or takes this step, on 15 sites a nm².", "collisions_per_site_and_s_at_10_Pa": [3800.0, 3400.0, 3200.0], "log10_chance_per_collision": {"rev-vdW-DF2": [0.0, 0.0, 0.0], "r²SCAN+rVV10": [0.0, 0.0, -0.3], "optB88-vdW": [0.0, 0.0, 0.0], "RPBE": [-14.6, -13.1, -12.0], "range": [14.6, 13.1, 12.0], "range_without_RPBE": [0.0, 0.0, 0.3]}}}, "in_rev-vdW-DF2": {"apart": {"SiI3N(CH3)2*": "N to 1 Si", "SiI2N(CH3)2*": "N to 1 Si; Si to 1 Si and 1 W; I to 1 Si", "I*": "I to 1 Si"}, "along_the_path": {"before": {"eV_against_the_top_on_the_structures_mesh": -0.2, "parting_Si10–I13_Å": 2.46, "bonded": "N to 1 Si"}, "top": {"eV_against_the_top_on_the_structures_mesh": 0.0, "parting_Si10–I13_Å": 2.83, "bonded": "N to 1 Si; I to 1 Si"}, "after": {"eV_against_the_top_on_the_structures_mesh": -1.32, "parting_Si10–I13_Å": 4.16, "bonded": "N to 1 Si; Si to 1 Si; I to 1 Si (×2)"}}, "at_the_top": {"bonds_to_the_slab_Å": {"N5–Si(s)": [1.99], "I13–Si(s)": [2.93]}, "own_bonds_Å": {"C1–N5": 1.5, "N5–C6": 1.5, "N5–Si10": 1.97, "Si10–I11": 2.54, "Si10–I12": 2.55, "Si10–I13": 2.83}, "bader_charge_e": -0.57, "bader_charges_e": {"C1": 0.25, "N5": -1.45, "C6": 0.24, "Si10": 1.25, "I11": -0.41, "I12": -0.39, "I13": -0.26}, "work_function_eV": {"clean": 4.63, "with_it": 4.77}, "largest_move_of_a_slab_atom_Å": 0.6, "wavenumbers_cm-1": "50i 21 24 27 47 55 56 75 86 88 150 186 223 235 248 275 304 334 357 458 471 829 967 1064 1076 1135 1187 1372 1397 1414 1423 1434 1441 2925 2927 3002 3003 3026 3039", "structure_Å": "C1 0.00 0.00 2.56; H2 0.69 0.71 2.07; H3 0.13 0.04 3.65; H4 -1.03 0.27 2.30; N5 0.31 -1.38 2.06; C6 1.73 -1.70 2.42; H7 1.88 -1.56 3.50; H8 2.40 -1.03 1.86; H9 1.96 -2.75 2.15; Si10 -0.79 -2.78 2.91; I11 -0.27 -2.43 5.37; I12 -3.18 -1.93 2.71; I13 -0.20 -5.48 2.29; Si(s) 0.21 -1.32 0.08; Si(s) 0.17 -7.47 0.16"}}, "notes": ["SiI3N(CH3)2* is taken as it lands from the gas, with no full bond from its Si to the slab. A form with one may be much lower, and may be the one in which it lands on another face.", "In RPBE the reactant lies above the free molecule at this structure, so that method's rates here mean little."], "run_times": ["a search for a fragment's poses with the learned potential PET-MAD (97 atoms): 903 s on 16 vCPUs (Intel Xeon).", "a search for a step's saddles with the learned potential PET-MAD (97 atoms): 2,823 s on 16 vCPUs (Intel Xeon).", "rev-vdW-DF2 search for a saddle and its ends in our DFT code, with the learned potential PET-MAD choosing the steps, 2 runs (97 atoms): 231 to 810 s each on 16 vCPUs (AMD EPYC, Intel Xeon).", "rev-vdW-DF2 relaxation of a slab in our DFT code (84 atoms): 26 s on 16 vCPUs (AMD EPYC).", "rev-vdW-DF2 single point on a slab in our DFT code, with a search for lower electronic states, 3 runs (84 to 97 atoms): 15 to 536 s each on 16 vCPUs (AMD EPYC, Intel Xeon).", "r²SCAN+rVV10 single point on a slab in our DFT code, with a search for lower electronic states, 2 runs (84 to 97 atoms): 90 to 252 s each on 16 vCPUs (AMD EPYC, Intel Xeon).", "optB88-vdW single point on a slab in our DFT code, with a search for lower electronic states, 2 runs (84 to 97 atoms): 30 to 153 s each on 16 vCPUs (AMD EPYC, Intel Xeon).", "RPBE single point on a slab in our DFT code, with a search for lower electronic states, 2 runs (84 to 97 atoms): 39 to 40 s each on 16 vCPUs (AMD EPYC, Intel Xeon).", "searches for saddles and their ends with a learned potential, and not DFT (97 atoms): 25 s on one shared H100.", "rev-vdW-DF2 force constants of an adsorbate by finite differences in our DFT code, 3 runs (97 atoms): 291 to 790 s each on 16 vCPUs (AMD EPYC, Intel Xeon)."]}